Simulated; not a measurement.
{"formula": "SrMgGa3", "space_group": "I-4m2", "property": "Bader charges", "method": {"name": "r²SCAN, with Bader's analysis of the density", "program": "our DFT code", "known_error": "In our tests on over 100 crystals, our DFT code's and VASP's mean charges of an element differed by 0.01 e in the median, and by about 0.3 e at most, in perchlorates, where our DFT code's match a calculation with all the electrons."}, "notes": ["Sites are numbered by element in the order of the structure's list, and are given only where an element's atoms differ by 0.05 e or more.", "A Bader charge is not an oxidation state: in a salt it's usually smaller, and in an alloy it also counts how the atoms share the space.", "Our own script averages the atoms' charges, and gives any maximum of the density on a bond between two like atoms of a non-metal or metalloid to those atoms.", "Electrons between the atoms, as in an electride, count as an atom's unless the density has a maximum there."], "structure": {"cell": {"a": 4.38, "c": 11.451}, "sites": [["Sr", "2a", 0, 0, 0], ["Mg", "2c", 0, 0.5, 0.25], ["Ga", "2d", 0, 0.5, 0.75], ["Ga", "4e", 0, 0, 0.3892]], "relaxed_in": "r²SCAN", "starting_structure": "a calculated one from the Open Quantum Materials Database"}, "values": {"mean_charges_e": {"Sr": 1.35, "Mg": 1.47, "Ga": -0.94}, "charges_of_unlike_sites_e": {"Ga1": -0.52, "Ga2": -1.15}, "mean_basin_volumes_Å3": {"Sr": 19.8, "Mg": 7.3, "Ga": 27.6}}, "ground_state": {"method": "r²SCAN", "program": "our DFT code", "energy_above_hull_meV_per_atom": 0, "magnetic_order": "none"}, "run_times": {"this_property": ["Our DFT code, r²SCAN single point with Bader charges (5 atoms, 864 k-points): 19 s on 4 vCPUs (AMD EPYC)."]}}